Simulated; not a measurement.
{"formula": "CaPtF6", "space_group": "P-31c", "property": "elastic stiffness", "method": {"name": "r²SCAN, from the stresses under strains of about 1% with the atoms relaxed, at 0 K", "program": "dft", "known_error": "In our tests of r²SCAN on semiconductors and insulators without moments, the bulk modulus was typically 6% from the measured one (167 crystals), and the shear modulus 4%, mostly too high (57)."}, "notes": ["The constants are the independent ones, in Voigt's notation, with x along a and y in the plane of a and b.", "The first three moduli are a polycrystal's, as Hill's means of Reuss's and Voigt's bounds, and they give the sound speeds and the Debye temperature. The hydrostatic bulk modulus is a single crystal's, in the limit of zero pressure. The minimum conductivity is Cahill's estimate of what vibrations alone would carry in the same solid fully disordered, at high temperature, and isn't the crystal's.", "An elastically stable crystal can still have unstable vibrations.", "The values leave out spin–orbit coupling.", "The remaining notes are on the crystal's structure and ground state.", "In our tests on compounds of Rh, Ir, Pd, Pt or Au with oxygen or a halogen, the gap in r²SCAN was typically 30 to 50% narrower than HSE06's, which may itself be too wide.", "With spin–orbit coupling a gap in r²SCAN is usually too narrow, so it needn't be nearer the real one than the gap without."], "caution": "Some of these results are doubtful; see the notes after them.", "structure": {"cell": {"a": 5.175, "c": 9.996}, "sites": [["Ca", "2c", "1/3", "2/3", 0.25], ["Pt", "2b", 0, 0, 0], ["F", "12i", -0.0024, 0.3013, 0.1148]], "relaxed_in": "r²SCAN", "starting_structure": "a calculated one from the Alexandria database"}, "values": {"bulk_modulus_GPa": 23.6, "shear_modulus_GPa": 13.2, "young_modulus_GPa": 33.3, "poisson_ratio": 0.26, "elastically_stable": true, "elastic_constants_GPa": {"C11": 30.9, "C12": 12.8, "C13": 21.2, "C33": 55.9, "C44": 26.2, "C15": -8.0}, "density_g_per_cm3": 5.0, "hydrostatic_bulk_modulus_GPa": 21.8, "bulk_modulus_bounds_GPa": [21.8, 25.3], "shear_modulus_bounds_GPa": [9.9, 16.5], "universal_anisotropy_index": 3.5, "bulk_over_shear_modulus": 1.79, "young_moduli_along_x_y_z_GPa": [17.9, 17.9, 35.3], "linear_compressibilities_along_x_y_z_per_TPa": [22.5, 22.5, 0.84], "longitudinal_sound_speed_km_per_s": 2.87, "transverse_sound_speed_km_per_s": 1.62, "mean_sound_speed_km_per_s": 1.81, "debye_temperature_K": 221, "minimum_lattice_thermal_conductivity_W_per_m_K": 0.57}, "measured": ["Measured on CaPtF6 (LiSbF6 type, R-3): density 4.86 g/cm³ (powder)."], "ground_state": {"method": "r²SCAN", "program": "dft", "energy_above_hull_meV_per_atom": 0, "magnetic_order": "none"}, "notes_on_the_results": {"notes": ["The crystal is so anisotropic that its polycrystal's shear modulus, and what follows from that, is only a rough guide."]}, "run_times": {"this_property": ["r²SCAN relaxation in a fixed cell for the elastic constants, 5 runs (16 atoms, 108 k-points): from 8 s to 14 s (both of those: 4 steps) on 16 vCPUs (AMD EPYC), summing to 55 s."]}}